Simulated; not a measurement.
{"formula": "Nb2Pt9Al", "space_group": "P4/mmm", "property": "plasma frequency and Fermi velocity", "method": {"name": "r²SCAN", "program": "The DFT code and BoltzTraP2 26.3.1", "known_error": "In our tests on 28 metals, its plasma frequencies missed the measured ones by 13% in the median and were mostly too high, most of all in the magnets Fe and FeSn, at 1.7 and 2.6 times the measured."}, "notes": ["BoltzTraP2 interpolated the bands from 300 irreducible k-points. The sums over the Fermi surface are at 300 K, without spin–orbit coupling. The plasma frequency is Drude's, unscreened. All electrons are taken to have one mean free path λ, which isn't calculated. Correlations that make electrons heavier are left out."], "values": {"plasma_frequency_eV": 2.43, "rms_fermi_velocity_1e5_m_per_s": 2.29, "resistivity_times_mean_free_path_1e-16_ohm_m2": 21.4, "lowest_plasma_frequency_eV": 1.7, "highest_plasma_frequency_eV": 2.72, "resistivity_times_mean_free_path_along_best_axis_1e-16_ohm_m2": 16.8, "resistivity_times_mean_free_path_along_worst_axis_1e-16_ohm_m2": 47.7}, "structure": {"cell": {"a": 3.945, "c": 11.87}, "sites": [["Nb", "2g", 0, 0, 0.3277], ["Pt", "1c", 0.5, 0.5, 0], ["Pt", "2e", 0, 0.5, 0.5], ["Pt", "2h", 0.5, 0.5, 0.3332], ["Pt", "4i", 0, 0.5, 0.1665], ["Al", "1a", 0, 0, 0]], "relaxed_in": "r²SCAN", "starting_structure": "a calculated one from the Alexandria database"}, "ground_state": {"method": "r²SCAN", "program": "dft", "energy_above_hull_meV_per_atom": 56, "magnetic_order": "none"}, "notes_on_the_results": {"notes": ["The plasma frequency is 2.72 eV in the ab plane and 1.70 along c, with a root mean square of 2.43. On their own k-mesh, these sums have 0.67 states per eV and atom at the Fermi level.", "The resistivity times λ is 16.8 × 10⁻¹⁶ Ω m² in the ab plane and 47.7 along c, with a harmonic mean of 21.4."]}, "run_times": {"this_property": ["r²SCAN single point with band energies (12 atoms, 256 k-points, bands at 56 k-points): 33 s on 4 vCPUs (Intel Xeon).", "r²SCAN single point with band energies, 4 runs (12 atoms, 256 k-points): from 10 s (bands at 126 k-points) to 33 s (bands at 320 k-points) on 16 vCPUs, summing to 86 s.", "BoltzTraP2, band interpolation and Boltzmann transport, 3 runs (12 atoms, 11 bands): from 3 s (56 irreducible k-points) to 5 s (300 irreducible k-points) on 4 vCPUs (Intel Xeon), summing to 11 s.", "Together these used 26 vCPU-minutes."]}}